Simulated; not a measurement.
{"formula": "Mg2Pt2Zn3", "space_group": "C2/m", "property": "Bader charges", "method": {"name": "r²SCAN, with Bader's analysis of the density", "program": "our DFT code", "known_error": "In our tests on over 100 crystals, our DFT code's and VASP's mean charges of an element differed by 0.01 e in the median, and by about 0.3 e at most, in perchlorates, where our DFT code's match a calculation with all the electrons."}, "notes": ["Sites are numbered by element in the order of the structure's list, and are given only where an element's atoms differ by 0.05 e or more.", "A Bader charge is not an oxidation state: in a salt it's usually smaller, and in an alloy it also counts how the atoms share the space.", "Our own script averages the atoms' charges, and gives any maximum of the density on a bond between two like atoms of a non-metal or metalloid to those atoms.", "Electrons between the atoms, as in an electride, count as an atom's unless the density has a maximum there.", "The values leave out spin–orbit coupling."], "values": {"mean_charges_e": {"Mg": 1.6, "Pt": -1.8, "Zn": 0.13}, "charges_of_unlike_sites_e": {"Zn1": 0.31, "Zn2": 0.04}, "mean_basin_volumes_Å3": {"Mg": 6.2, "Pt": 27.9, "Zn": 15.7}}, "structure": {"cell": {"a": 9.206, "b": 4.102, "c": 6.525, "beta": 110.68}, "sites": [["Mg", "4i", 0.3509, 0, 0.216], ["Pt", "4i", 0.3557, 0, 0.7956], ["Zn", "2a", 0, 0, 0], ["Zn", "4i", 0.1239, 0, 0.4422]], "relaxed_in": "r²SCAN", "starting_structure": "a calculated one from the Alexandria database"}, "ground_state": {"method": "r²SCAN", "program": "our DFT code", "energy_above_hull_meV_per_atom": 37, "magnetic_order": "none"}, "run_times": {"this_property": ["Our DFT code, r²SCAN single point with Bader charges (7 atoms, 800 k-points): 11 s on 16 vCPUs (AMD EPYC)."]}}